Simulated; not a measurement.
{"subject": "Diffusion of one Bi adatom on bare TaC(100)", "series": ["Adatoms on bare TaC(100), in which the adatom changes", "Bi adatoms on bare faces of compounds and semiconductors, in which the substrate changes"], "substrate": "The cell has Ta₃₆C₃₆ and one adatom, in 9.45 × 9.45 Å at 90°, and is 22.2 Å high. The slab was cut from the bulk crystal, with 4 atomic layers. The lowest 2 are held at the bulk's places. Its lattice constants are r²SCAN+rVV10's. The clean slab was relaxed in each semilocal method, also from one random shake, which found nothing lower by over 0.02 eV.", "method": {"r²SCAN+rVV10": "Plane-wave PAW in the DFT code, with a cutoff of 450 eV (the middle of a smooth one), 4 × 4 k-points shifted off Γ, Gaussian smearing of 0.15 eV extrapolated to zero, and a dipole correction. Sites and saddles were run without spin, unless a test of each found a lower magnetic state. Each site and saddle is converged to 0.03 eV/Å on DFT's own forces, and each saddle's DFT curvature along its path is negative or nearly zero, unless a doubt says otherwise. Forces had an SCF tolerance of 1e-6 eV an atom, which is looser than the default. Each energy had the default, and the program's search for lower electronic states.", "rev-vdW-DF2": "Converged in the same way in the same cell, with a cutoff of 420 eV. Its points began at r²SCAN+rVV10's, and it had no search of its own for other sites or paths.", "RPBE": "Converged in the same way in the same cell, with a cutoff of 420 eV. Its points began at r²SCAN+rVV10's, and it had no search of its own for other sites or paths.", "search": "The learned potential PET-MAD-S v1.6.0, corrected to this case's 13 r²SCAN+rVV10 points, proposed the structures. From 6 unlike places it found 1 site and traced 1 path between sites. Exchange with the surface's atoms isn't covered. Every energy here is DFT's, but which sites a saddle joins, and the stability of each point in other directions, rest on that corrected potential.", "left_out": "The energies have no zero-point or thermal part, and no spin–orbit coupling. The cell is neutral, and the surface has no defects but those named."}, "known_errors": ["Against 87 measured barriers on flat faces, mostly of metals, r²SCAN+rVV10's median error is 26% (0.08 eV), more often too high than too low, which misses our mark of 20%. Between cases that share an adatom or a substrate and differ by over 0.1 eV, it has the right order in 169 of 186 pairs, with a mean error of 47% of the mean difference. The measurements have errors too, and those of different laboratories sometimes differ severalfold. Only 9 of them aren't on metals (Ge(001), Si(001), TiO2(110), graphene), and there the median error is 31% (0.09 eV), or 26% in PBEsol.", "Against 26 measured adsorption energies of metal atoms, nearly all on metals, r²SCAN+rVV10's median error is 26% (0.53 eV; always guessing the measured median gives 15%), and it binds too strongly in 21. That misses our mark of 10%.", "A harder search from other starts, begun on another potential, was made for 19 random cases of this sort (4 slower ones, on the less symmetric faces above all, had not ended, and may do worse). It changed 1 of 18 barriers by over 0.03 eV (+0.12 eV), and 3 more had a value in only one of the searches. Rearranged structures are only met by chance, and it met one over 0.1 eV below the usual search's lowest in 4 of those cases. In one its lowest site was 0.1 eV (3%) lower.", "Thicker or wider slabs of this sort weren't tried with an adatom."], "meanings": "An adsorption energy is from the clean slab and the free atom, and is negative where the atom binds. A barrier for hopping is the highest saddle on the lowest route that was found from the adatom's lowest site to a copy of it, less that site's energy. A structure counts as rearranged, and not as a site, if an atom of the slab has left its place, or if the adatom lies over 2 Å below where it would touch the slab from above (by covalent radii).", "energies_eV": {"barrier for hopping, in the easiest direction": {"r²SCAN+rVV10": 0.869, "rev-vdW-DF2": 0.806, "RPBE": 0.742}, "adsorption energy": {"r²SCAN+rVV10": -2.839, "rev-vdW-DF2": -3.043, "RPBE": -2.206}}, "agreement_between_methods": ["The barrier for hopping spans 0.127 eV among these 3 methods, or 16% of their mean size.", "The adsorption energy spans 0.837 eV among these 3 methods, or 31% of their mean size.", "They agree on the sign of each energy that more than one of them gives."], "rates_per_second": {"about": "At 25, 100, 250 and 400 °C, for crossing one copy of that saddle from the site that its barrier counts from, by transition-state theory with no tunnelling or recrossing. Every method takes r²SCAN+rVV10's prefactors, which treat the adatom alone, on a held slab, as a quantum harmonic oscillator. The prefactors haven't been checked against measurements, and an error of 0.1 eV in a barrier changes a rate 49-fold at 25 °C and 5.6-fold at 400 °C.", "hopping, in the easiest direction": {"prefactor": "1.0e12, 1.0e12, 1.0e12, 1.0e12 (from vibrations of 1.2, 1.2 and 3.8 THz at the site, and 2.1 and 2.5 THz across the saddle)", "r²SCAN+rVV10": "2.1e-3, 1.9e0, 4.4e3, 3.2e5", "rev-vdW-DF2": "2.5e-2, 1.4e1, 1.8e4, 9.6e5", "RPBE": "3.0e-1, 9.9e1, 7.4e4, 2.9e6", "fastest_over_slowest": "1.4e2, 52, 17, 8.9"}}, "routes_in_r²SCAN+rVV10": {"barrier for hopping, in the easiest direction": "Routes of this height span the whole plane. On the corrected potential one of them has 1 move, of 3.1 Å, and advances by (0.0, 3.1) Å."}, "sites_and_saddles_in_r²SCAN+rVV10": {"lowest site": {"nearest_neighbours_A": "1 C at 2.28, 4 Ta at 3.22", "height_over_the_clean_slab's_outermost_atom_A": 2.15, "most_displaced_atom_of_the_slab": "C, by 0.14 Å", "adatom's_Bader_charge_e": -0.11, "adatom's_Hirshfeld_moment_muB": 0.0, "change_in_the_work_function_eV": 0.16, "atoms_around_the_adatom_A": "Bi 0.00 0.00 0.00; C 0.00 0.00 -2.28; Ta 1.61 -1.61 -2.27; Ta -1.61 -1.61 -2.27; Ta 1.61 1.61 -2.27; Ta -1.61 1.61 -2.27; C 0.00 -3.16 -2.16; C 3.16 0.00 -2.16; C -3.16 0.00 -2.16; C 0.00 3.16 -2.16"}, "saddle of the hop": {"energy_over_the_lowest_site_eV": 0.869, "nearest_neighbours_A": "2 C at 2.77, 2 Ta at 2.90", "height_over_the_clean_slab's_outermost_atom_A": 2.27, "most_displaced_atom_of_the_slab": "Ta, by 0.10 Å", "adatom's_Bader_charge_e": -0.08, "adatom's_Hirshfeld_moment_muB": 0.31, "cell's_moment_muB": 0.46, "change_in_the_work_function_eV": 0.26, "adatom's_rough_share_of_the_motion_along_the_path": 0.89, "atoms_around_the_adatom_A": "Bi 0.00 0.00 0.00; C -1.62 0.00 -2.25; C 1.62 0.00 -2.25; Ta 0.00 -1.65 -2.38; Ta 0.00 1.65 -2.38; C -1.58 3.16 -2.27; C -1.58 -3.16 -2.27; C 1.58 3.16 -2.27; C 1.58 -3.16 -2.27"}}, "clean_surface": {"work_function_eV": {"r²SCAN+rVV10": 3.59, "rev-vdW-DF2": 3.88, "RPBE": 3.41}, "top_layer's_d_band_centre_from_the_Fermi_level_eV": {"r²SCAN+rVV10": {"Ta": 0.7}}}, "free_atom": {"moment_muB": {"r²SCAN+rVV10": 3.0, "rev-vdW-DF2": 3.0, "RPBE": 3.0}}, "run_times": ["r²SCAN+rVV10 relaxation of a clean slab (72 atoms): 499 s on 16 vCPUs (AMD EPYC).", "search for sites and paths on the learned potential PET-MAD-S v1.6.0 (73 atoms): 75 s on 8 vCPUs (AMD EPYC).", "r²SCAN+rVV10 single points that steer the search in the DFT code (73 atoms): 20 s on one H100.", "search for sites and paths on the learned potential PET-MAD-S v1.6.0, corrected to the DFT points so far, 2 runs (73 atoms): 173 to 186 s each on 8 vCPUs (AMD EPYC).", "r²SCAN+rVV10 points that settle a minimum, and its search for lower states, in the DFT code (73 atoms): 56 s on one H100.", "r²SCAN+rVV10 points that settle a saddle, and its search for lower states, in the DFT code (73 atoms): 66 s on one H100.", "r²SCAN+rVV10 single point of a clean slab, with the search for lower states, in the DFT code (72 atoms): 606 s on 16 vCPUs (Intel Xeon).", "r²SCAN+rVV10 states of a free atom in the DFT code (1 atoms): 44 s on 8 vCPUs (AMD EPYC).", "r²SCAN+rVV10 single points for the adatom's vibrations in the DFT code, 2 runs (73 atoms): 27 to 47 s each on one H100.", "rev-vdW-DF2 relaxation of a clean slab, 2 runs (72 atoms): 44 to 298 s each on 16 vCPUs (AMD EPYC).", "rev-vdW-DF2 single point of a clean slab, with the search for lower states, in the DFT code (72 atoms): 289 s on 16 vCPUs (AMD EPYC).", "rev-vdW-DF2 states of a free atom in the DFT code (1 atoms): 22 s on 8 vCPUs (AMD EPYC).", "rev-vdW-DF2 points that settle a minimum, and its search for lower states, in the DFT code (73 atoms): 35 s on one H100.", "rev-vdW-DF2 points that settle a saddle, and its search for lower states, in the DFT code (73 atoms): 44 s on one H100.", "RPBE relaxation of a clean slab, 2 runs (72 atoms): 25 to 300 s each on 16 vCPUs (AMD EPYC).", "RPBE single point of a clean slab, with the search for lower states, in the DFT code (72 atoms): 260 s on 16 vCPUs (AMD EPYC).", "RPBE states of a free atom in the DFT code (1 atoms): 14 s on 8 vCPUs (AMD EPYC).", "RPBE points that settle a minimum, and its search for lower states, in the DFT code (73 atoms): 43 s on one H100.", "RPBE points that settle a saddle, and its search for lower states, in the DFT code (73 atoms): 41 s on one H100."]}